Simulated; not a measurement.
{"series": "β-Hydride elimination from OMe in MCl3(OMe), in the gas", "what_changes": "the central atom, M", "about": "These values are gathered from the members' own records, and the series may have further members that aren't given here. A pair of members is compared in the methods that have both. The methods disagree on it if two put it in opposite orders, each by more than any stated margin, and it's otherwise too close to tell if one is within that margin. Signs are counted likewise. A percentage is null where the mean size is within the margin. Agreement between methods doesn't show that they're right.", "quantities": [{"quantity": "the reaction's enthalpy at 298 K, in kJ/mol", "methods_and_checks": ["Single points, in Gaussian bases, on PBE0-D3(BJ) structures, with shared vibrational and spin–orbit terms. CCSD(T) is in a triple-zeta basis, with MP2's correction to quadruple zeta. A member may never have been made. The check that follows covers only the members that are marked as within it. On 16 measured enthalpies of reductive elimination (of H2, CH4, SiH4 or a halogen, mostly from groups 13 and 14), ωB97M-V is off by a mean of 11 kJ/mol (3.7%), and passes the marks that were set beforehand."], "members": [{"member": "TiCl3(OMe)", "ωB97M-V": 265.6, "PBE0-D3(BJ)": 285.0, "r²SCAN-D4": 291.8, "ωB97M(2)": 280.3, "CCSD(T)": 275.1}, {"member": "ZrCl3(OMe)", "ωB97M-V": 289.1, "PBE0-D3(BJ)": 299.7, "r²SCAN-D4": 300.6, "ωB97M(2)": 294.4, "CCSD(T)": 289.7}, {"member": "HfCl3(OMe)", "ωB97M-V": 285.1, "PBE0-D3(BJ)": 295.4, "r²SCAN-D4": 298.0, "ωB97M(2)": 290.5, "CCSD(T)": 295.4}, {"member": "SiCl3(OMe)", "ωB97M-V": 199.6, "PBE0-D3(BJ)": 203.0, "r²SCAN-D4": 204.6, "ωB97M(2)": 197.4, "CCSD(T)": 197.0}, {"member": "GeCl3(OMe)", "ωB97M-V": 120.8, "PBE0-D3(BJ)": 127.5, "r²SCAN-D4": 129.1, "ωB97M(2)": 123.5, "CCSD(T)": 121.3}, {"member": "SnCl3(OMe)", "ωB97M-V": 101.0, "PBE0-D3(BJ)": 108.7, "r²SCAN-D4": 112.4, "ωB97M(2)": 104.5, "CCSD(T)": 102.3}], "agreement": {"margin": 4.0, "all methods": {"on_each_member's_sign": {"agree": 6, "disagree": 0}, "on_each_pair's_order": {"agree": 14, "disagree": 1}}, "PBE0-D3(BJ) against ωB97M-V": {"on_each_member's_sign": {"agree": 6, "disagree": 0}, "on_each_pair's_order": {"agree": 14, "disagree": 0, "too_close_to_tell": 1}, "mean_difference": 9.68, "mean_absolute_difference_as_percent_of_the_mean_size": 4.6, "mean_absolute_difference_in_changes_between_members_as_percent_of_their_mean_size": 6.3}, "r²SCAN-D4 against ωB97M-V": {"on_each_member's_sign": {"agree": 6, "disagree": 0}, "on_each_pair's_order": {"agree": 14, "disagree": 0, "too_close_to_tell": 1}, "mean_difference": 12.5, "mean_absolute_difference_as_percent_of_the_mean_size": 6.0, "mean_absolute_difference_in_changes_between_members_as_percent_of_their_mean_size": 8.0}, "ωB97M(2) against ωB97M-V": {"on_each_member's_sign": {"agree": 6, "disagree": 0}, "on_each_pair's_order": {"agree": 14, "disagree": 0, "too_close_to_tell": 1}, "mean_difference": 4.9, "mean_absolute_difference_as_percent_of_the_mean_size": 2.7, "mean_absolute_difference_in_changes_between_members_as_percent_of_their_mean_size": 6.3}, "CCSD(T) against ωB97M-V": {"on_each_member's_sign": {"agree": 6, "disagree": 0}, "on_each_pair's_order": {"agree": 14, "disagree": 0, "too_close_to_tell": 1}, "mean_difference": 3.27, "mean_absolute_difference_as_percent_of_the_mean_size": 2.0, "mean_absolute_difference_in_changes_between_members_as_percent_of_their_mean_size": 6.1}}}, {"quantity": "the saddle point's enthalpy over the separate reactants at 298 K, in kJ/mol", "methods_and_checks": ["Single points, in Gaussian bases, on PBE0-D3(BJ) structures, with shared vibrational and spin–orbit terms. CCSD(T) is in a triple-zeta basis, with MP2's correction to quadruple zeta. A member may never have been made. The check that follows covers only the members that are marked as within it. A check on 9 measured activation energies (of β-hydride elimination from alkyls of B, Al and Ga, and of the decay of SiH4, Si2H6 and GeH4) missed its marks, as only 5 gave a saddle in PBE0. With ωB97M-V added for such saddles, 9 of the same cases give one, and ωB97M-V is off by a mean of 10 kJ/mol (6.3%), and most on Si2H6, whose saddle lies under its products. Its changes between like molecules are 83% off, and too few are clear for a verdict."], "members": [{"member": "TiCl3(OMe)", "note": "In enthalpy the saddle lies below the separate products, so parting those takes more than this barrier.", "ωB97M-V": 256.0, "PBE0-D3(BJ)": 270.9, "r²SCAN-D4": 271.2, "ωB97M(2)": 266.7, "CCSD(T)": 262.5}, {"member": "ZrCl3(OMe)", "note": "In enthalpy the saddle lies below the separate products, so parting those takes more than this barrier.", "ωB97M-V": 247.8, "PBE0-D3(BJ)": 259.3, "r²SCAN-D4": 255.1, "ωB97M(2)": 252.9, "CCSD(T)": 250.2}, {"member": "HfCl3(OMe)", "note": "In enthalpy the saddle lies below the separate products, so parting those takes more than this barrier.", "ωB97M-V": 247.6, "PBE0-D3(BJ)": 259.0, "r²SCAN-D4": 256.4, "ωB97M(2)": 251.5, "CCSD(T)": 258.1}, {"member": "SiCl3(OMe)", "ωB97M-V": 338.6, "PBE0-D3(BJ)": 327.2, "r²SCAN-D4": 323.9, "ωB97M(2)": 343.4, "CCSD(T)": 346.3}, {"member": "GeCl3(OMe)", "ωB97M-V": 293.5, "PBE0-D3(BJ)": 282.5, "r²SCAN-D4": 276.7, "ωB97M(2)": 300.1, "CCSD(T)": 301.0}, {"member": "SnCl3(OMe)", "ωB97M-V": 228.5, "PBE0-D3(BJ)": 221.3, "r²SCAN-D4": 213.3, "ωB97M(2)": 234.1, "CCSD(T)": 234.3}], "agreement": {"margin": 4.0, "all methods": {"on_each_member's_sign": {"agree": 6, "disagree": 0}, "on_each_pair's_order": {"agree": 14, "disagree": 0, "too_close_to_tell": 1}}, "PBE0-D3(BJ) against ωB97M-V": {"on_each_member's_sign": {"agree": 6, "disagree": 0}, "on_each_pair's_order": {"agree": 14, "disagree": 0, "too_close_to_tell": 1}, "mean_difference": 1.37, "mean_absolute_difference_as_percent_of_the_mean_size": 4.2, "mean_absolute_difference_in_changes_between_members_as_percent_of_their_mean_size": 31.2}, "r²SCAN-D4 against ωB97M-V": {"on_each_member's_sign": {"agree": 6, "disagree": 0}, "on_each_pair's_order": {"agree": 14, "disagree": 0, "too_close_to_tell": 1}, "mean_difference": -2.57, "mean_absolute_difference_as_percent_of_the_mean_size": 4.8, "mean_absolute_difference_in_changes_between_members_as_percent_of_their_mean_size": 36.5}, "ωB97M(2) against ωB97M-V": {"on_each_member's_sign": {"agree": 6, "disagree": 0}, "on_each_pair's_order": {"agree": 14, "disagree": 0, "too_close_to_tell": 1}, "mean_difference": 6.12, "mean_absolute_difference_as_percent_of_the_mean_size": 2.3, "mean_absolute_difference_in_changes_between_members_as_percent_of_their_mean_size": 5.7}, "CCSD(T) against ωB97M-V": {"on_each_member's_sign": {"agree": 6, "disagree": 0}, "on_each_pair's_order": {"agree": 14, "disagree": 0, "too_close_to_tell": 1}, "mean_difference": 6.73, "mean_absolute_difference_as_percent_of_the_mean_size": 2.5, "mean_absolute_difference_in_changes_between_members_as_percent_of_their_mean_size": 6.8}}}]}